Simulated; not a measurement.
{"formula": "PdPtCuGa", "space_group": "Pmmm", "property": "orbital make-up of the electronic states", "method": {"name": "r²SCAN, with Löwdin's projections of the states", "program": "our DFT code", "known_error": "In our tests on 61 crystals, our DFT code and VASP agreed within 0.05 eV on a centre and 1 point on a share nine times in ten, but another choice of orbitals often changes a share by 10 to 60% of itself, and typically moves a centre by 0.1 eV, or by 0.3 for an early metal's d and 0.7 for a metal's p."}, "notes": ["Our DFT code projects the states on free atoms' orbitals, made orthogonal by Löwdin's method, and our own script averages over energy, so counts and shares are approximate.", "A shell's centre is the mean energy of the middle 80% of its filled states, over all its element's atoms, and its marks are the means around their 10% and 90% points. Its count includes its share of the bonds, so a formally empty shell has one too.", "Energies are from the Fermi level, and states are counted down to −12 eV, or −17 for Ga 4s and Ga 4p. A shell may have gaps between its marks, so its centre is a mean and needn't be a level. Weight in a distant band can pull a mark far out, and the centre too.", "Densities of states are of both spins, and are converged to about 5%, except beside narrow peaks and in dips. Those at the Fermi level are averaged over about 0.1 eV, so beside a steep edge they take in its tail.", "The rest of the states lies in shells that aren't named, such as most elements' outer s, or in no orbital, as between the atoms. Most metals' empty p shells aren't projected on, so their neighbours' counts and shares take in part of that weight.", "These states are calculated without spin–orbit coupling, which would split Pt 5d."], "values": {"filled_shells": {"Pd 4d": {"electrons_per_atom": 9.3, "centre_eV": -3.32, "lower_mark_eV": -5.4, "upper_mark_eV": -1.4}, "Pt 5d": {"electrons_per_atom": 9.1, "centre_eV": -3.46, "lower_mark_eV": -5.6, "upper_mark_eV": -1.3}, "Cu 3d": {"electrons_per_atom": 9.7, "centre_eV": -2.59, "lower_mark_eV": -4.4, "upper_mark_eV": -1.4}, "Ga 4s": {"electrons_per_atom": 1.2, "centre_eV": -7.12, "lower_mark_eV": -9.6, "upper_mark_eV": -1.0}, "Ga 4p": {"electrons_per_atom": 2.2, "centre_eV": -4.63, "lower_mark_eV": -7.4, "upper_mark_eV": -1.5}}, "states_at_the_fermi_level_per_eV_per_atom": 0.17, "mean_states_per_eV_per_atom_in_ranges_from_the_fermi_level": {"−1.5 to 0 eV": 0.67, "−0.3 to 0 eV": 0.21, "0 to 0.3 eV": 0.16, "0 to 1.5 eV": 0.28}, "shares_at_the_fermi_level_percent": {"Ga 4p": 23, "Pt 5d": 18, "Pd 4d": 15, "Ga 4s": 14, "Cu 3d": 9, "the rest": 21}, "states_at_the_fermi_level_per_eV_per_atom_of_its_element": {"Pd 4d": 0.097, "Pt 5d": 0.12, "Cu 3d": 0.06, "Ga 4s": 0.094, "Ga 4p": 0.15}}, "structure": {"cell": {"a": 3.495, "b": 3.965, "c": 3.996}, "sites": [["Pd", "1a", 0, 0, 0], ["Pt", "1g", 0, 0.5, 0.5], ["Cu", "1f", 0.5, 0.5, 0], ["Ga", "1d", 0.5, 0, 0.5]], "relaxed_in": "r²SCAN", "starting_structure": "a calculated one from the Alexandria database"}, "ground_state": {"method": "r²SCAN", "program": "our DFT code", "energy_above_hull_meV_per_atom": 18, "magnetic_order": "none"}, "notes_on_the_results": {"notes": ["Within 1.5 eV of the Fermi level the density of states, per eV and atom and averaged over about 0.1 eV, is highest (1.19) at −0.95 eV. Within 1.5 eV of the Fermi level it is lowest (0.16) at +0.15 eV.", "The remaining notes are on the crystal's structure and ground state.", "The crystal lies 18 meV per atom above another structure of this formula, one from our own calculations in space group I-4m2."]}, "run_times": {"this_property": ["Our DFT code, r²SCAN single point with density of states (4 atoms, 810 k-points, 5,491-point k-mesh for the density of states): 37 s on 4 vCPUs (AMD EPYC)."]}}